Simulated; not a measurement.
{"formula": "Li2ZrO3", "space_group": "C2/c", "property": "electric field gradients and quadrupole couplings", "method": {"name": "r²SCAN", "program": "dft", "known_error": "In our tests on 74 crystals, 83 quadrupole couplings of various elements lay typically 10% from the measured ones, and within 25% four times in five, though small ones can be far off."}, "notes": ["The gradients are for atoms at rest. Vzz is the tensor's principal value of largest size. A coupling is the size of eQVzz/h, for the isotope's tabulated quadrupole moment Q (Stone, IAEA, INDC(NDS)-0833, 2021). A site's number counts its element's sites in the structure's order.", "The remaining notes are on the crystal's structure and ground state.", "The gap in r²SCAN is typically 20 to 30% too narrow, by our tests."], "values": {"sites": {"Li1": {"Vzz_1e21_V_per_m2": 0.069, "asymmetry": 0.1, "Vzz_axis": "towards a neighbouring O", "isotope": "7Li", "quadrupole_coupling_size_MHz": 0.067, "highest_NQR_line_MHz": 0.033}, "Li2": {"Vzz_1e21_V_per_m2": 0.125, "asymmetry": 0.07, "Vzz_axis": "at 86° to its shortest bond (to O)", "isotope": "7Li", "quadrupole_coupling_size_MHz": 0.121, "highest_NQR_line_MHz": 0.06}, "Zr": {"Vzz_1e21_V_per_m2": -2.43, "asymmetry": 0.03, "isotope": "91Zr", "quadrupole_coupling_size_MHz": 10.3, "highest_NQR_line_MHz": 3.1}, "O1": {"Vzz_1e21_V_per_m2": -1.44, "asymmetry": 0.38, "isotope": "17O", "quadrupole_coupling_size_MHz": 0.89, "highest_NQR_line_MHz": 0.26}, "O2": {"Vzz_1e21_V_per_m2": -0.64, "asymmetry": 0.55, "isotope": "17O", "quadrupole_coupling_size_MHz": 0.395, "highest_NQR_line_MHz": 0.113}}}, "structure": {"cell": {"a": 5.371, "b": 9.034, "c": 5.397, "beta": 112.03}, "sites": [["Li", "4e", 0, 0.2413, 0.25], ["Li", "4e", 0, 0.925, 0.25], ["Zr", "4e", 0, 0.5913, 0.25], ["O", "4c", 0.25, 0.25, 0], ["O", "8f", 0.2309, 0.4243, 0.5127]], "relaxed_in": "r²SCAN", "starting_structure": "a calculated one from the Materials Project"}, "ground_state": {"method": "r²SCAN", "program": "dft", "energy_above_hull_meV_per_atom": 0, "magnetic_order": "none"}, "run_times": {"this_property": ["r²SCAN single point with electric field gradients (12 atoms, 288 k-points): 8 s on 4 vCPUs (AMD EPYC)."]}}